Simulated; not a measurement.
{"formula": "Mg3TeO6", "space_group": "R3", "property": "spin–orbit splittings at the band edges", "method": {"name": "r²SCAN with spin–orbit coupling", "program": "dft", "known_error": "In our tests on 11 semiconductors with no atom heavier than tellurium, r²SCAN's split-off energies were typically 5% under the measured ones (in Carrier and Wei, arXiv:cond-mat/0403409), while its gaps are usually too narrow, and its spin splittings have had only one test against measurement (Sakano et al., arXiv:1205.3005)."}, "notes": ["The bands, and so the gap, were made self-consistent with spin–orbit coupling, with no atom moved.", "Coordinates of k are in the reciprocal axes of the conventional cell.", "The remaining notes are on the crystal's structure and ground state.", "The gap in r²SCAN is typically 20 to 30% too narrow, by our tests."], "caution": "The crystal's structure or ground state is in some doubt; see the notes after the results.", "structure": {"cell": {"a": 5.146, "c": 13.839}, "sites": [["Mg", "3a", 0, 0, 0], ["Mg", "3a", 0, 0, 0.2104], ["Mg", "3a", 0, 0, 0.4938], ["Te", "3a", 0, 0, 0.6991], ["O", "9b", 0.0352, 0.6983, 0.7698], ["O", "9b", 0.0451, 0.372, 0.2761]], "relaxed_in": "r²SCAN", "starting_structure": "a calculated one from the Open Quantum Materials Database"}, "values": {"r²SCAN_gap_without_the_coupling_eV": 3.94, "r²SCAN_gap_with_the_coupling_eV": 3.94, "valence_top_at": "near k = (0.33, −0.14, 0.22)", "conduction_bottom_at": "Γ", "valence_spin_splitting_meV": 6, "conduction_spin_splitting_meV": 0, "conduction_spin_splitting_coefficient_α_eV_Å": "under 0.05"}, "ground_state": {"method": "r²SCAN", "program": "dft", "energy_above_hull_meV_per_atom": 10, "magnetic_order": "none"}, "notes_on_the_results": {"notes": ["Without the coupling, neither edge is a threefold level that lies clear of the other bands, so no split-off energy is given.", "Spins at the valence edge: the band's two branches lie 6.4 meV apart. The edge is a valley away from the k-points at which time reversal makes them meet, so it has no linear coefficient.", "Spins at the conduction edge: the band's two branches lie within 1 meV of each other. Near Γ they have no splitting that is linear in k, or one with a coefficient under 0.05 eV Å. The fit gives about 0.012, which is too small to be resolved here.", "The remaining notes are on the crystal's structure and ground state.", "The crystal lies 10 meV per atom above another structure of this formula, one from the Materials Project in space group R-3."]}, "run_times": {"this_property": ["r²SCAN+SOC single point with band energies (10 atoms, 98 k-points, with a search for the band edges over many further k-points): 12 s on 16 vCPUs (AMD EPYC)."]}}